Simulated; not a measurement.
{"material": "amorphous SiO₂/largely crystalline HfO₂ with an oxide layer of 75% Gd and 25% Ra", "family": "dipole layers between amorphous silica and largely crystalline hafnia", "design": {"dopant": "Gd", "codopant": "Ra", "share": 25}, "added_cations_1e14_per_cm2": {"Gd": 5.44, "Ra": 1.81}, "method": "Learned potentials made this structure. NEP89 quenched the two films, and PET-MAD relaxed them, and then, with every mass set to 25 u, melted the middle of the stack at 5000 K, held it at 3200 K for 4.5 ps, cooled it to 1400 K in 9 ps and then to 100 K, and relaxed it. r²SCAN in VASP at 420 eV (PAW, Γ point, dipole correction) then relaxed it for up to 12 steps, towards 0.12 eV/Å. Atoms tagged 0 stayed where the potentials put them, and those tagged 2 moved as one body. A threshold shift is the vacuum step of a blank, which is the same stack with a layer of HfO₂, less this stack's. The learned potential is poor for open 4f shells, so it melted Y in place of Gd, and only the DFT relaxation tells the two apart. There Gd is trivalent, with its 4f electrons held in the core, so their levels are left out of the gap. Our DFT code has no PAW file of Eu, Gd or Yb with 4f in the core, so VASP calculated these cells. The undoped ones are our DFT code's.", "check_against_measurements": "This method missed its check: for six elements, differences between mean shifts were 0.32 V off, where 0.25 was allowed and predicting no change gives 0.44. That supports a large change's direction, and not its size. The other quantities are unchecked. Measured with Gd alone, in other stacks: about −0.35 V from a cap of unknown dose, though +0.11 V without the gate's silicon overlayer (Caraveo-Frescas et al., Applied Physics Letters, 2012). No measured shift was compared for Ra.", "limits": "There is no silicon channel, gate metal or fixed charge, and the layer was put at the interface by hand. The potentials have no explicit long-range electrostatics. PET-MAD's energies favour large dipoles more than r²SCAN's do, so it probably exaggerates differences between layers. The slab's free faces can set its gap. The melt's height is fixed by an assumed volume for each oxide, which the added thickness mostly repeats.", "note": "This is one small glass. Its step scatters from glass to glass by 0.6 to 1.2 V, depending on the layer, so only the mean of many is a prediction. A state's shares are of its weight inside VASP's PAW spheres, and another division would give other shares.", "zero_of_the_shifts": "The blank only adds HfO₂ to HfO₂, which should shift nothing, yet its vacuum step lies 0.26 ± 0.05 V from that of the stack with no layer, for an unknown cause. So the zero of these shifts is unsure by about that much, and those from the blank were mostly more negative than the measured ones.", "threshold_shift_of_all_cells_V": {"mean": -0.665, "standard_error": 0.073, "cells": 128, "mean_from_the_stack_with_no_layer": -0.4}, "r2SCAN": {"vacuum_step_hafnia_less_silica_eV": 0.558, "slab_gap_eV": 3.001, "highest_filled_state_shares": {"Si": 0.0, "O": 0.93, "Hf": 0.07, "Gd": 0.0, "Ra": 0.0}, "lowest_empty_state_shares": {"Si": 0.03, "O": 0.3, "Hf": 0.31, "Gd": 0.29, "Ra": 0.07}, "threshold_shift_V": -2.067, "largest_force_left_eV_per_angstrom": 0.233, "dopants": {"Gd": {"effective_coordination_number": 5.28, "oxygen_bond_angstrom": 2.268, "share_of_its_oxygens_on_Si": 0.33, "share_of_its_oxygens_on_Hf": 0.7}, "Ra": {"effective_coordination_number": 5.41, "oxygen_bond_angstrom": 2.717, "share_of_its_oxygens_on_Si": 0.17, "share_of_its_oxygens_on_Hf": 0.92}}, "Si_O_Si_bridges": 42, "oxygens_on_one_Si": 12, "O_O_bonds": 0}, "structure_from_the_learned_potentials": {"cell_angstrom": [10.5, 10.5, 30.0], "elements": "Si O O O O O O Si O Si O O Si O Si Si O O O O O O O Si O Si Si Si O Si O O Si O Si O O O Si Si O O O O O O Si Si O O O O O O Si Si O O O O O Si Si O O O O Si O Si O Si O Hf Hf O Hf Hf Hf O O Hf Hf O O Hf Hf O Hf O O O O O O O Hf O Hf Hf O O O Hf O O O O O O Hf O O Hf O O O Hf O O O Hf O O O Hf O Hf O O O O O O O Hf Hf O Hf Hf O O O O Gd O O O Gd O Ra Gd O Gd O O Gd Gd O Ra O O O", "tags": "0001010101010001011001101010100111000001011010011110001100101100101111101222212122212212112121222111122122112211111112222221122111212121122121111111111111111111111", "positions_angstrom": [[4.192, 7.309, 6.495], [10.113, 2.678, 7.171], [5.676, 0.878, 5.373], [4.067, 6.583, 12.536], [7.445, 2.252, 6.879], [3.483, 9.12, 12.887], [2.158, 2.069, 6.65], [4.615, 9.333, 11.755], [2.629, 6.923, 6.268], [0.507, 10.29, 11.918], [1.363, 6.406, 8.596], [2.628, 5.246, 10.596], [7.486, 5.762, 8.83], [6.693, 7.176, 8.717], [5.198, 10.013, 6.192], [8.506, 0.302, 10.006], [8.448, 8.192, 6.629], [7.67, 5.316, 10.412], [8.372, 9.831, 13.298], [10.499, 6.681, 6.228], [5.989, 3.708, 5.506], [2.622, 2.222, 11.261], [8.958, 7.105, 11.87], [3.377, 1.341, 7.446], [0.428, 8.804, 12.576], [1.363, 6.176, 6.968], [5.159, 10.484, 17.93], [5.959, 2.256, 6.256], [4.34, 0.318, 11.131], [1.162, 3.162, 7.332], [6.44, 9.789, 7.214], [0.793, 6.247, 12.726], [1.493, 4.95, 9.512], [9.798, 0.132, 10.934], [8.837, 1.728, 7.476], [5.156, 6.067, 6.136], [8.263, 9.516, 9.032], [6.666, 4.734, 7.876], [5.213, 7.354, 9.333], [0.358, 4.812, 12.106], [4.788, 8.552, 5.589], [6.536, 1.151, 13.583], [4.991, 5.918, 10.128], [4.737, 2.256, 7.356], [7.279, 0.503, 11.052], [1.644, 3.34, 8.887], [6.424, 5.077, 6.282], [7.129, 0.02, 12.58], [5.569, 8.865, 18.02], [0.788, 0.801, 13.148], [9.274, 4.525, 12.509], [8.926, 6.031, 8.146], [8.643, 1.626, 9.084], [3.774, 10.405, 6.862], [2.918, 3.094, 12.567], [8.18, 5.658, 11.905], [4.245, 7.67, 8.093], [7.83, 5.786, 5.781], [4.898, 8.457, 10.445], [1.404, 4.589, 6.645], [1.37, 3.763, 12.846], [10.195, 7.438, 12.905], [8.938, 6.659, 6.636], [8.978, 0.225, 6.864], [6.997, 3.258, 15.495], [2.813, 1.052, 8.943], [0.204, 4.812, 10.5], [2.92, 0.832, 10.512], [1.806, 10.25, 10.943], [4.028, 5.511, 11.385], [7.219, 5.731, 13.227], [8.029, 9.513, 7.422], [2.213, 7.039, 15.916], [9.532, 1.513, 24.2], [4.284, 9.346, 23.099], [0.786, 7.907, 24.623], [6.033, 1.511, 24.2], [0.283, 8.152, 19.102], [9.532, 6.762, 24.199], [3.526, 0.132, 18.065], [2.534, 8.23, 22.806], [7.782, 9.349, 23.102], [2.534, 6.759, 24.196], [4.259, 4.24, 20.973], [0.78, 5.466, 24.566], [0.783, 4.096, 23.097], [9.447, 0.255, 20.423], [7.778, 5.469, 24.572], [7.996, 4.826, 14.941], [5.98, 0.331, 19.316], [7.784, 2.661, 24.626], [7.89, 9.721, 16.087], [6.034, 2.982, 22.811], [9.184, 1.382, 15.564], [7.784, 7.91, 24.627], [4.282, 7.907, 24.625], [7.782, 4.099, 23.1], [5.677, 0.911, 16.709], [6.056, 2.035, 20.622], [5.834, 5.064, 20.103], [8.073, 1.61, 20.455], [2.533, 2.979, 22.805], [4.281, 2.658, 24.625], [9.729, 10.316, 16.958], [7.778, 0.22, 24.575], [9.521, 0.26, 22.615], [3.177, 2.305, 13.943], [1.249, 1.427, 20.127], [0.786, 2.658, 24.624], [2.529, 0.255, 22.614], [1.511, 1.579, 17.922], [5.238, 5.584, 18.021], [4.427, 9.05, 20.949], [2.57, 2.98, 20.585], [9.983, 1.521, 18.107], [0.56, 9.235, 20.872], [7.945, 6.17, 16.423], [0.784, 9.346, 23.098], [9.532, 8.234, 22.811], [6.028, 0.258, 22.615], [0.78, 0.216, 24.567], [4.283, 4.096, 23.098], [2.53, 5.505, 22.613], [5.871, 3.268, 19.087], [2.697, 3.078, 18.628], [6.033, 6.759, 24.199], [6.027, 5.508, 22.613], [6.2, 8.883, 20.177], [9.86, 4.412, 15.27], [7.894, 9.443, 21.01], [4.284, 0.216, 24.57], [2.259, 7.979, 18.776], [6.034, 8.232, 22.811], [0.945, 4.031, 20.999], [9.521, 5.509, 22.614], [6.321, 7.016, 17.413], [2.233, 8.943, 16.989], [9.533, 2.983, 22.811], [2.533, 1.51, 24.198], [7.233, 1.2, 15.42], [4.283, 5.465, 24.569], [9.138, 9.487, 18.795], [7.355, 4.139, 20.937], [10.28, 6.345, 18.481], [2.632, 10.134, 20.305], [3.617, 9.349, 15.59], [9.576, 7.275, 14.404], [4.077, 1.531, 20.761], [0.161, 6.325, 16.3], [5.724, 7.312, 15.498], [4.286, 3.559, 16.641], [7.562, 8.219, 14.48], [0.138, 8.432, 16.867], [3.802, 7.464, 14.451], [4.152, 4.084, 12.224], [6.67, 6.995, 19.583], [2.71, 0.206, 14.209], [0.379, 2.458, 14.742], [1.235, 0.252, 16.007], [9.485, 4.032, 19.443], [1.104, 10.074, 18.381], [1.567, 2.89, 16.381], [6.018, 9.274, 12.633]]}, "structure_after_r2SCAN": {"cell_angstrom": [10.5, 10.5, 30.0], "elements": "Si O O O O O O Si O Si O O Si O Si Si O O O O O O O Si O Si Si Si O Si O O Si O Si O O O Si Si O O O O O O Si Si O O O O O O Si Si O O O O O Si Si O O O O Si O Si O Si O Hf Hf O Hf Hf Hf O O Hf Hf O O Hf Hf O Hf O O O O O O O Hf O Hf Hf O O O Hf O O O O O O Hf O O Hf O O O Hf O O O Hf O O O Hf O Hf O O O O O O O Hf Hf O Hf Hf O O O O Gd O O O Gd O Ra Gd O Gd O O Gd Gd O Ra O O O", "tags": "0001010101010001011001101010100111000001011010011110001100101100101111101222212122212212112121222111122122112211111112222221122111212121122121111111111111111111111", "positions_angstrom": [[4.192, 7.309, 6.495], [10.113, 2.678, 7.171], [5.676, 0.878, 5.373], [4.05, 6.667, 12.465], [7.445, 2.252, 6.879], [3.417, 9.179, 12.875], [2.158, 2.069, 6.65], [4.564, 9.327, 11.748], [2.629, 6.923, 6.268], [0.479, 10.323, 11.899], [1.363, 6.406, 8.596], [2.637, 5.262, 10.566], [7.486, 5.762, 8.83], [6.693, 7.176, 8.717], [5.198, 10.013, 6.192], [8.477, 0.306, 10.009], [8.448, 8.192, 6.629], [7.66, 5.288, 10.391], [8.346, 9.801, 13.22], [10.499, 6.681, 6.228], [5.989, 3.708, 5.506], [2.632, 2.248, 11.256], [8.942, 7.091, 11.811], [3.377, 1.341, 7.446], [0.389, 8.843, 12.556], [1.363, 6.176, 6.968], [4.995, 10.604, 17.906], [5.959, 2.256, 6.256], [4.319, 0.317, 11.109], [1.162, 3.162, 7.332], [6.44, 9.789, 7.214], [0.763, 6.301, 12.705], [1.497, 4.955, 9.506], [9.78, 0.148, 10.904], [8.837, 1.728, 7.476], [5.156, 6.067, 6.136], [8.263, 9.516, 9.032], [6.666, 4.734, 7.876], [5.213, 7.354, 9.333], [0.363, 4.861, 12.075], [4.788, 8.552, 5.589], [6.482, 1.138, 13.565], [4.994, 5.918, 10.096], [4.737, 2.256, 7.356], [7.243, 0.513, 11.034], [1.644, 3.34, 8.887], [6.424, 5.077, 6.282], [7.087, 0.013, 12.562], [5.401, 8.986, 17.992], [0.744, 0.874, 13.089], [9.292, 4.52, 12.455], [8.926, 6.031, 8.146], [8.643, 1.626, 9.084], [3.774, 10.405, 6.862], [2.945, 3.153, 12.542], [8.177, 5.639, 11.886], [4.245, 7.67, 8.093], [7.83, 5.786, 5.781], [4.888, 8.473, 10.422], [1.404, 4.589, 6.645], [1.407, 3.84, 12.798], [10.138, 7.482, 12.876], [8.938, 6.659, 6.636], [8.978, 0.225, 6.864], [6.855, 3.34, 15.498], [2.813, 1.052, 8.943], [0.203, 4.84, 10.467], [2.905, 0.852, 10.518], [1.775, 10.281, 10.917], [4.029, 5.552, 11.361], [7.185, 5.704, 13.18], [8.029, 9.513, 7.422], [2.025, 7.176, 15.916], [9.403, 1.632, 24.15], [4.155, 9.465, 23.05], [0.656, 8.026, 24.574], [5.904, 1.63, 24.151], [0.093, 8.298, 19.075], [9.403, 6.881, 24.149], [3.362, 0.268, 18.019], [2.405, 8.349, 22.757], [7.652, 9.468, 23.053], [2.404, 6.878, 24.146], [4.134, 4.343, 20.922], [0.65, 5.586, 24.516], [0.654, 4.215, 23.048], [9.313, 0.395, 20.432], [7.649, 5.588, 24.523], [7.828, 4.92, 14.972], [5.825, 0.461, 19.285], [7.655, 2.78, 24.577], [7.732, 9.838, 16.08], [5.904, 3.101, 22.761], [9.024, 1.436, 15.46], [7.655, 8.03, 24.577], [4.153, 8.027, 24.575], [7.652, 4.218, 23.051], [5.51, 1.004, 16.664], [5.927, 2.194, 20.588], [5.681, 5.191, 20.055], [7.922, 1.717, 20.401], [2.404, 3.098, 22.756], [4.152, 2.777, 24.575], [9.598, 10.448, 16.922], [7.649, 0.339, 24.525], [9.392, 0.379, 22.566], [3.24, 2.409, 13.92], [1.054, 1.564, 20.084], [0.656, 2.777, 24.574], [2.399, 0.374, 22.564], [1.36, 1.726, 17.882], [5.084, 5.729, 18.003], [4.308, 9.164, 20.912], [2.428, 3.102, 20.547], [9.858, 1.728, 17.927], [0.394, 9.366, 20.833], [7.796, 6.349, 16.362], [0.654, 9.465, 23.049], [9.402, 8.353, 22.762], [5.899, 0.378, 22.565], [0.65, 0.336, 24.518], [4.154, 4.216, 23.048], [2.4, 5.624, 22.564], [5.735, 3.399, 19.034], [2.449, 3.257, 18.597], [5.904, 6.878, 24.15], [5.898, 5.627, 22.563], [6.074, 9.029, 20.154], [9.669, 4.482, 15.252], [7.768, 9.572, 20.975], [4.154, 0.336, 24.521], [2.072, 8.161, 18.743], [5.905, 8.351, 22.762], [0.846, 4.158, 20.997], [9.391, 5.628, 22.564], [6.16, 7.155, 17.419], [2.041, 9.062, 16.948], [9.403, 3.102, 22.762], [2.404, 1.629, 24.148], [7.078, 1.311, 15.418], [4.153, 5.585, 24.52], [9.001, 9.678, 18.764], [7.159, 4.22, 20.911], [10.113, 6.479, 18.507], [2.489, 10.237, 20.26], [3.492, 9.407, 15.602], [9.506, 7.327, 14.36], [3.936, 1.666, 20.685], [0.0, 6.393, 16.338], [5.568, 7.378, 15.486], [4.207, 3.618, 16.698], [7.477, 8.275, 14.54], [-0.054, 8.54, 16.859], [3.644, 7.505, 14.448], [4.182, 4.13, 12.165], [6.526, 7.14, 19.546], [2.672, 0.33, 14.217], [0.23, 2.535, 14.682], [1.081, 0.292, 15.92], [9.35, 4.099, 19.536], [0.909, 10.23, 18.308], [1.558, 2.884, 16.24], [5.965, 9.278, 12.618]]}, "run_times": ["melt and quench of 2 cells with the learned potential PET-MAD, 64 runs (163 atoms): 2,218 to 5,334 s each on 4 vCPUs (AMD EPYC, Intel Xeon).", "r²SCAN relaxation in VASP, 128 runs (163 atoms): 1,166 to 4,806 s each on 16 vCPUs (AMD EPYC, Intel Xeon).", "HSE06 single point in VASP, 4 runs (163 atoms): 1,309 to 2,585 s each on 16 vCPUs (AMD EPYC, Intel Xeon)."]}